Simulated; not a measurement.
{"formula": "CaNbPd6", "space_group": "P4/mmm", "property": "Bader charges", "method": {"name": "r²SCAN, with Bader's analysis of the density", "program": "our DFT code", "known_error": "In our tests on over 100 crystals, our DFT code's and VASP's mean charges of an element differed by 0.01 e in the median, and by about 0.3 e at most, in perchlorates, where our DFT code's match a calculation with all the electrons."}, "notes": ["Sites are numbered by element in the order of the structure's list, and are given only where an element's atoms differ by 0.05 e or more.", "A Bader charge is not an oxidation state: in a salt it's usually smaller, and in an alloy it also counts how the atoms share the space.", "Our own script averages the atoms' charges, and gives any maximum of the density on a bond between two like atoms of a non-metal or metalloid to those atoms.", "Electrons between the atoms, as in an electride, count as an atom's unless the density has a maximum there."], "structure": {"cell": {"a": 4.002, "c": 8.051}, "sites": [["Ca", "1a", 0, 0, 0], ["Nb", "1b", 0, 0, 0.5], ["Pd", "1c", 0.5, 0.5, 0], ["Pd", "1d", 0.5, 0.5, 0.5], ["Pd", "4i", 0, 0.5, 0.268]], "relaxed_in": "r²SCAN", "starting_structure": "a calculated one from the Alexandria database"}, "values": {"mean_charges_e": {"Ca": 1.32, "Nb": 1.54, "Pd": -0.48}, "charges_of_unlike_sites_e": {"Pd1": -0.55, "Pd2": -0.41, "Pd3": -0.47}, "mean_basin_volumes_Å3": {"Ca": 11.4, "Nb": 12.7, "Pd": 17.5}}, "ground_state": {"method": "r²SCAN", "program": "our DFT code", "energy_above_hull_meV_per_atom": 0, "magnetic_order": "none"}, "run_times": {"this_property": ["Our DFT code, r²SCAN single point with Bader charges (8 atoms, 648 k-points): 23 s on 4 vCPUs (AMD EPYC)."]}}